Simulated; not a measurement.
{"formula": "Y3Pd3Ga", "space_group": "C2/m", "property": "orbital make-up of the electronic states", "method": {"name": "r²SCAN, with Löwdin's projections of the states", "program": "our DFT code", "known_error": "In our tests on 61 crystals, our DFT code and VASP agreed within 0.05 eV on a centre and 1 point on a share nine times in ten, but another choice of orbitals often changes a share by 10 to 60% of itself, and typically moves a centre by 0.1 eV, or by 0.3 for an early metal's d and 0.7 for a metal's p."}, "notes": ["Our DFT code projects the states on free atoms' orbitals, made orthogonal by Löwdin's method, and our own script averages over energy, so counts and shares are approximate.", "A shell's centre is the mean energy of the middle 80% of its filled states, over all its element's atoms, and its marks are the means around their 10% and 90% points. Its count includes its share of the bonds, so a formally empty shell has one too.", "Energies are from the Fermi level, and states are counted down to −12 eV, or −17 for Y 4d, Ga 4s and Ga 4p. A shell may have gaps between its marks, so its centre is a mean and needn't be a level. Weight in a distant band can pull a mark far out, and the centre too.", "Densities of states are of both spins, and are converged to about 5%, except beside narrow peaks and in dips. Those at the Fermi level are averaged over about 0.1 eV, so beside a steep edge they take in its tail.", "The rest of the states lies in shells that aren't named, such as most elements' outer s, or in no orbital, as between the atoms. Most metals' empty p shells aren't projected on, so their neighbours' counts and shares take in part of that weight.", "The d shell of Y is wide enough to take in part of the neighbours' states, so its weight in the filled states and at the Fermi level can be too high."], "values": {"filled_shells": {"Y 4d": {"electrons_per_atom": 1.9, "centre_eV": -2.2, "lower_mark_eV": -4.6, "upper_mark_eV": -0.2}, "Pd 4d": {"electrons_per_atom": 9.3, "centre_eV": -3.43, "lower_mark_eV": -4.3, "upper_mark_eV": -2.4}, "Ga 4s": {"electrons_per_atom": 1.2, "centre_eV": -6.74, "lower_mark_eV": -8.1, "upper_mark_eV": -1.8}, "Ga 4p": {"electrons_per_atom": 2.3, "centre_eV": -2.67, "lower_mark_eV": -4.7, "upper_mark_eV": -0.4}}, "states_at_the_fermi_level_per_eV_per_atom": 0.66, "mean_states_per_eV_per_atom_in_ranges_from_the_fermi_level": {"−1.5 to 0 eV": 0.48, "−0.3 to 0 eV": 0.62, "0 to 0.3 eV": 0.67, "0 to 1.5 eV": 0.74}, "shares_at_the_fermi_level_percent": {"Y 4d": 54, "Ga 4p": 17, "Pd 4d": 11, "Ga 4s": 1, "the rest": 17}, "states_at_the_fermi_level_per_eV_per_atom_of_its_element": {"Y 4d": 0.83, "Pd 4d": 0.16, "Ga 4s": 0.044, "Ga 4p": 0.77}}, "structure": {"cell": {"a": 10.526, "b": 3.883, "c": 15.297, "beta": 106.74}, "sites": [["Y", "4i", 0.0111, 0, 0.3842], ["Y", "4i", 0.1054, 0, 0.9243], ["Y", "4i", 0.2332, 0, 0.2248], ["Pd", "4i", 0.3502, 0, 0.4674], ["Pd", "4i", 0.3831, 0, 0.9248], ["Pd", "4i", 0.4802, 0, 0.7684], ["Ga", "4i", 0.2736, 0, 0.6185]], "relaxed_in": "r²SCAN", "starting_structure": "a calculated one from the Alexandria database"}, "ground_state": {"method": "r²SCAN", "program": "our DFT code", "energy_above_hull_meV_per_atom": 46, "magnetic_order": "none"}, "notes_on_the_results": {"notes": ["Within 1.5 eV of the Fermi level the density of states, per eV and atom and averaged over about 0.1 eV, is highest (0.90) at +0.75 eV. Within 1.5 eV of the Fermi level it is lowest (0.37) at the lower end of that range."]}, "run_times": {"this_property": ["Our DFT code, r²SCAN single point with density of states (14 atoms, 10×10×10 k-mesh, 18×18×18 k-mesh for the density of states): 8.1 min on 16 vCPUs (Intel Xeon)."]}}